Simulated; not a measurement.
{"formula": "C12H14N2NiO4", "space_group": "C2/c", "property": "surface energy and band edges", "of": {"face": "(1 0 -1)", "termination": "half a plane of H, with 0.5 H (out of C2H) at 0.20 Å, half a plane of H at 0.56 Å, half a plane of N at 0.67 Å, half a plane of C at 0.77 Å, half a plane of CH at 0.98 Å, half a plane of H at 1.41 Å, half a plane of H at 1.71 Å, H at 1.87 Å, H at 1.98 Å, half a plane of CH at 2.14 Å, half a plane of C at 2.35 Å, half a plane of N at 2.45 Å, half a plane of H at 2.56 Å, C2H0.5 (out of C2H) at 2.86 Å, O at 3.03 Å, half a plane of H at 3.12 Å and O at 3.30 Å beneath it as cut"}, "method": {"name": "r²SCAN+rVV10 on a slab, with HSE06 for the band edges that are marked so", "program": "dft", "known_error": "Magnets with a gap are untested, and on ten faces of other crystals ionisation energies were on average 0.8 eV too low in r²SCAN and 0.4 eV off in HSE06, and up to 1.7 and 1.1 too low."}, "notes": ["The slab was started in the crystal's magnetic order, and no other was tried at the face.", "The band edges are the crystal's own, and leave out the face's states in the gap.", "The moments are sizes, for each element's outermost atoms, however deep those lie. Each is within a sphere whose radius is about 0.4 of its atom's shortest bond, so a change in that bond at the face changes the value by that alone.", "The cut isn't flat, but goes round some atoms.", "The slab's atoms weren't shaken in DFT, so any distortion that orders the orbitals at the face may have been missed. In our tests with a U on six faces whose ions have a choice of orbitals, shaking lowered two surface energies, by 12 and 23%.", "The slab is bare and stoichiometric. A learned potential (PET-OMat) chose its cut and starting positions, from which r²SCAN+rVV10 relaxed it, with its middle held. A reconstruction may have been missed.", "The remaining notes are on the crystal's structure and ground state.", "Without a U, the gap in r²SCAN+rVV10 of a compound with moments on an open d shell can be several times too narrow.", "r²SCAN+rVV10 can choose the wrong magnetic order, or give one to a crystal that really has none."], "structure": {"cell": {"a": 19.021, "b": 6.708, "c": 10.21, "beta": 109.03}, "sites": [["N", "8f", 0.0027, 0.1675, 0.0916], ["H", "8f", 0.0261, 0.2668, 0.0411], ["H", "8f", 0.0312, 0.1112, 0.6878], ["H", "8f", 0.0953, -0.0003, 0.4592], ["H", "8f", 0.1036, 0.2328, 0.5446], ["H", "8f", 0.1071, 0.0523, 0.2074], ["H", "8f", 0.1636, 0.3064, 0.1329], ["H", "8f", 0.2188, 0.381, 0.761], ["Ni", "4e", 0, 0.3505, 0.25], ["C", "8f", 0.0549, 0.0022, 0.6344], ["C", "8f", 0.068, 0.1022, 0.5105], ["C", "8f", 0.1127, 0.4601, 0.8748], ["C", "8f", 0.1836, 0.3521, 0.9397], ["C", "8f", 0.2011, 0.2788, 0.0746], ["C", "8f", 0.2328, 0.3234, 0.8656], ["O", "8f", 0.0554, 0.4219, 0.9078], ["O", "8f", 0.1099, 0.4074, 0.2846]], "relaxed_in": "r²SCAN+rVV10", "starting_structure": "a measured one from the Crystallography Open Database", "slab": {"atoms": 330, "thickness_A": 24.9, "surface_cell": {"a": 6.71, "b": 18.42, "gamma": 90.0}}}, "values": {"surface_energy_J_per_m2": 0.28, "ionisation_energy_eV": 5.49, "electron_affinity_eV": 2.94, "ionisation_energy_hse06_eV": 6.5, "electron_affinity_hse06_eV": 2.6, "gap_at_face_eV": 1.67, "filled_surface_states_above_valence_top_eV": 0.39, "empty_surface_states_below_conduction_bottom_eV": 0.49, "tensile_surface_stress_averaged_over_directions_N_per_m": -0.1, "outer_atoms_move_out_from_slab_middle_A": {"H": 0.08}, "moment_within_spheres_of_topmost_atoms_μB": {"Ni": 1.59}, "their_moment_within_spheres_in_the_crystal_μB": {"Ni": 1.6}}, "ground_state": {"method": "r²SCAN+rVV10", "program": "dft", "energy_above_hull_meV_per_atom": 146, "magnetic_order": "antiferromagnetic"}, "notes_on_the_results": {"notes": ["The cut breaks 1.6 N–Ni (2.04 Å) bonds per nm², besides 1.6 H···O (1.93 Å) hydrogen bonds, for the two new faces together."]}, "run_times": {"this_property": ["The learned potential PET-OMat, first guess at the structure, which DFT may not use (66 atoms): 26 s on 4 vCPUs (AMD EPYC).", "The learned potential PET-OMat, screening and relaxations of candidate slabs, 5 runs: from 10 s (at most 96 atoms) to 27 min (at most 200 atoms, 12 faces) on 16 vCPUs, summing to 42 min.", "r²SCAN+rVV10 relaxation in a fixed cell, 2 runs (3 k-points, spin-polarised, cell with vacuum, 8 steps): 1.8 min (198 atoms) and 7.2 min (330 atoms) on 16 vCPUs.", "r²SCAN+rVV10 single point, 12 runs (spin-polarised): from 23 s (66 atoms, 24 k-points) to 14 min (198 atoms, 30 k-points, cell with vacuum) on 16 vCPUs, summing to 45 min.", "r²SCAN+rVV10 single point, 2 runs (330 atoms, 24 k-points, spin-polarised, cell with vacuum): 23 to 36 min each on 32 vCPUs (Intel Xeon).", "r²SCAN+rVV10 single point with band energies, 2 runs (spin-polarised): 14 s (66 atoms, 15 k-points, bands at 1 k-point) and 5.9 min (330 atoms, 6 k-points, bands at 10 k-points, cell with vacuum) on 16 vCPUs (AMD EPYC).", "HSE06 single point with band energies (66 atoms, 15 k-points, bands at 4 k-points, spin-polarised): 3.9 min on 16 vCPUs (Intel Xeon).", "HSE06 single point (198 atoms, 2 k-points, spin-polarised, cell with vacuum): 5.6 min on 16 vCPUs (AMD EPYC).", "Together these used 62 vCPU-hours.", "These runs were for 4 cuts of its faces together."]}}